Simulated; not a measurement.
{"material": "amorphous SiO₂/largely crystalline HfO₂ with an oxide layer of 75% Be and 25% Ce", "family": "dipole layers between amorphous silica and largely crystalline hafnia", "design": {"dopant": "Be", "codopant": "Ce", "share": 25}, "added_cations_1e14_per_cm2": {"Be": 5.44, "Ce": 1.81}, "method": "Learned potentials made this structure. NEP89 quenched the two films, and PET-MAD relaxed them, and then, with every mass set to 25 u, melted the middle of the stack at 5000 K, held it at 3200 K for 4.5 ps, cooled it to 1400 K in 9 ps and then to 100 K, and relaxed it. r²SCAN at 500 eV (PAW, Γ point, dipole correction) then relaxed it for up to 12 steps, towards 0.12 eV/Å. Atoms tagged 0 stayed where the potentials put them, and those tagged 2 moved as one body. The undoped stacks' and crystalline oxides' values were calculated beforehand in the DFT code, with the same PAW files. A threshold shift is the vacuum step of a blank, which is the same stack with a layer of HfO₂, less this stack's.", "check_against_measurements": "This method missed its check: for six elements, differences between mean shifts were 0.32 V off, where 0.25 was allowed and predicting no change gives 0.44. That supports a large change's direction, and not its size. The other quantities are unchecked. No measured shift was compared for Be. No measured shift was compared for Ce.", "limits": "There is no silicon channel, gate metal or fixed charge, and the layer was put at the interface by hand. The potentials have no explicit long-range electrostatics. PET-MAD's energies favour large dipoles more than r²SCAN's do, so it probably exaggerates differences between layers. The slab's free faces can set its gap. The melt's height is fixed by an assumed volume for each oxide, which the added thickness mostly repeats.", "note": "This is one small glass. Its step scatters from glass to glass by 0.6 to 1.2 V, depending on the layer, so only the mean of many is a prediction. A state's shares are as the DFT code divides it among the atoms, and another division would give other shares.", "zero_of_the_shifts": "The blank only adds HfO₂ to HfO₂, which should shift nothing, yet its vacuum step lies 0.26 ± 0.05 V from that of the stack with no layer, for an unknown cause. So the zero of these shifts is unsure by about that much, and those from the blank were mostly more negative than the measured ones. This layer's mean shift is negative from the blank and positive from the stack with no layer, so the calculation doesn't show which way it moves a threshold.", "threshold_shift_of_all_cells_V": {"mean": -0.1, "standard_error": 0.067, "cells": 124, "mean_from_the_stack_with_no_layer": 0.153}, "r2SCAN": {"vacuum_step_hafnia_less_silica_eV": -1.957, "slab_gap_eV": 1.429, "highest_filled_state_shares": {"Si": 0.02, "O": 0.91, "Hf": 0.01, "Be": 0.01, "Ce": 0.05}, "lowest_empty_state_shares": {"Si": 0.0, "O": 0.04, "Hf": 0.0, "Be": 0.0, "Ce": 0.96}, "threshold_shift_V": -0.018, "largest_force_left_eV_per_angstrom": 0.082, "dopants": {"Be": {"effective_coordination_number": 2.99, "oxygen_bond_angstrom": 1.564, "share_of_its_oxygens_on_Si": 0.58, "share_of_its_oxygens_on_Hf": 0.53}, "Ce": {"effective_coordination_number": 4.23, "oxygen_bond_angstrom": 2.21, "share_of_its_oxygens_on_Si": 0.67, "share_of_its_oxygens_on_Hf": 0.42}}, "Si_O_Si_bridges": 40, "oxygens_on_one_Si": 17, "O_O_bonds": 0}, "structure_from_the_learned_potentials": {"cell_angstrom": [10.5, 10.5, 28.0], "elements": "Si Si O O O Si O Si Si O O Si O O Si O O O O O O Si O O Si Si Si Si O O O Si O O O O Si O Si O O O O O Si O O O Si O O Si O Si O O Si O O O Si O Si O O O O O Si O Si O O O O Hf O Hf O Hf O O Hf O Hf Hf O O Hf O O O Hf O Hf O Hf O O O Hf O Hf O Hf Hf O Hf O O O O O O O O O O O O Hf O O O O Hf Hf O O Hf O O O Hf Hf Hf O Hf O O Hf O O O O O O Be O Ce O O Be O Be Be Be Be O O O Ce", "tags": "011011000100011110110110101111011001110111111100100100111010000011000100212111112222122221121212211111221112212111212121221212121222212221112211111111111111111111", "positions_angstrom": [[5.265, 9.789, 6.178], [7.533, 5.774, 9.269], [2.353, 3.998, 12.626], [4.364, 3.748, 6.583], [8.627, 5.23, 10.364], [1.734, 2.859, 13.769], [2.082, 4.79, 7.233], [4.171, 7.804, 8.191], [0.012, 1.104, 6.905], [4.588, 3.947, 10.587], [4.382, 6.175, 7.911], [0.307, 8.926, 5.913], [2.952, 1.602, 7.388], [9.682, 10.338, 14.058], [10.274, 9.104, 10.935], [6.418, 3.078, 13.233], [2.923, 2.175, 14.566], [5.263, 8.869, 7.555], [9.962, 2.93, 10.872], [10.171, 0.235, 11.121], [6.665, 4.502, 8.704], [0.558, 5.303, 15.074], [1.81, 2.919, 9.149], [0.81, 10.486, 6.017], [10.121, 8.795, 13.936], [8.231, 9.89, 6.15], [1.516, 5.47, 12.339], [5.806, 6.754, 14.356], [0.607, 1.988, 12.988], [1.35, 8.808, 10.6], [0.596, 0.721, 8.403], [6.889, 2.046, 12.118], [0.743, 5.284, 10.947], [3.448, 6.298, 5.542], [4.139, 8.991, 5.252], [4.389, 6.005, 14.702], [2.838, 9.346, 10.356], [6.902, 2.682, 10.623], [2.056, 1.378, 8.721], [9.529, 5.445, 15.667], [9.397, 8.43, 9.727], [3.555, 1.805, 11.95], [6.568, 6.765, 10.121], [5.92, 0.7, 12.069], [10.028, 4.437, 10.286], [3.634, 9.61, 11.754], [1.498, 8.148, 5.122], [10.365, 4.466, 8.71], [9.927, 1.653, 11.892], [6.758, 9.815, 5.492], [2.825, 8.132, 7.333], [5.817, 3.426, 9.664], [8.307, 6.558, 8.003], [2.994, 7.885, 5.725], [3.808, 8.209, 9.701], [2.832, 0.294, 9.625], [4.337, 0.485, 12.391], [8.932, 0.849, 6.542], [9.867, 8.388, 12.349], [9.318, 9.075, 5.224], [3.603, 5.219, 6.803], [0.397, 2.699, 6.794], [4.455, 2.186, 7.19], [5.073, 0.924, 6.352], [5.556, 7.244, 12.796], [2.567, 6.681, 12.377], [5.297, 2.321, 8.588], [10.45, 8.149, 7.332], [1.056, 3.74, 7.903], [0.366, 5.616, 13.467], [9.045, 8.014, 8.161], [8.076, 9.159, 7.583], [2.092, 5.732, 22.818], [5.703, 7.179, 18.649], [9.088, 5.732, 22.815], [9.157, 3.733, 17.084], [5.489, 9.856, 19.179], [3.846, 6.223, 18.807], [0.998, 3.69, 15.012], [7.26, 0.556, 18.783], [9.081, 2.922, 22.874], [2.087, 0.481, 22.824], [0.339, 1.773, 22.452], [0.343, 0.52, 20.868], [1.978, 3.359, 17.699], [9.095, 9.611, 21.355], [9.093, 0.483, 22.826], [0.338, 3.246, 21.066], [3.84, 7.022, 22.45], [0.567, 4.815, 17.328], [3.698, 2.282, 17.183], [5.59, 8.172, 22.877], [5.428, 3.559, 17.572], [5.586, 0.481, 22.811], [0.393, 6.17, 18.831], [7.348, 0.514, 20.868], [2.091, 4.359, 21.347], [5.632, 1.897, 18.743], [10.178, 10.279, 16.91], [7.369, 9.729, 17.248], [4.569, 1.312, 15.393], [5.482, 4.743, 19.241], [9.085, 4.357, 21.348], [7.326, 5.768, 20.868], [0.39, 0.585, 18.608], [3.847, 0.729, 18.688], [9.099, 7.215, 19.029], [5.583, 4.362, 21.351], [2.092, 2.924, 22.875], [9.122, 4.633, 19.101], [2.09, 8.174, 22.876], [7.743, 7.108, 16.928], [2.13, 7.144, 19.346], [5.638, 3.103, 15.651], [7.344, 8.492, 21.065], [9.133, 10.009, 19.225], [5.585, 5.73, 22.829], [0.62, 7.814, 17.573], [3.828, 0.512, 20.863], [0.218, 2.33, 17.49], [5.591, 9.603, 21.347], [5.583, 2.922, 22.875], [2.188, 4.592, 19.257], [3.841, 8.488, 21.057], [8.23, 1.913, 17.768], [3.835, 1.772, 22.444], [5.498, 8.627, 17.192], [3.837, 3.236, 21.05], [3.736, 4.909, 17.147], [7.339, 7.021, 22.452], [0.343, 8.492, 21.055], [0.344, 5.769, 20.863], [7.333, 3.242, 21.056], [9.229, 8.502, 17.372], [0.343, 7.026, 22.446], [2.092, 9.61, 21.349], [3.844, 5.765, 20.866], [7.426, 6.017, 18.696], [4.136, 10.444, 13.926], [2.098, 1.813, 19.034], [7.336, 1.775, 22.446], [9.095, 8.172, 22.878], [4.376, 10.37, 16.869], [8.331, 2.979, 15.322], [2.08, 9.814, 18.884], [1.941, 6.113, 15.424], [5.539, 8.118, 15.262], [2.098, 8.278, 18.178], [7.233, 4.505, 17.346], [8.463, 0.783, 15.486], [6.492, 0.717, 15.069], [1.25, 8.687, 14.171], [3.657, 3.272, 11.584], [8.424, 1.606, 12.508], [6.015, 6.984, 11.436], [6.878, 3.291, 14.672], [8.368, 6.574, 15.429], [3.368, 5.648, 15.77], [3.559, 7.846, 17.467], [7.18, 6.019, 14.574], [9.267, 8.014, 15.12], [3.175, 8.076, 13.854]]}, "structure_after_r2SCAN": {"cell_angstrom": [10.5, 10.5, 28.0], "elements": "Si Si O O O Si O Si Si O O Si O O Si O O O O O O Si O O Si Si Si Si O O O Si O O O O Si O Si O O O O O Si O O O Si O O Si O Si O O Si O O O Si O Si O O O O O Si O Si O O O O Hf O Hf O Hf O O Hf O Hf Hf O O Hf O O O Hf O Hf O Hf O O O Hf O Hf O Hf Hf O Hf O O O O O O O O O O O O Hf O O O O Hf Hf O O Hf O O O Hf Hf Hf O Hf O O Hf O O O O O O Be O Ce O O Be O Be Be Be Be O O O Ce", "tags": "011011000100011110110110101111011001110111111100100100111010000011000100212111112222122221121212211111221112212111212121221212121222212221112211111111111111111111", "positions_angstrom": [[5.265, 9.789, 6.178], [7.526, 5.78, 9.244], [2.416, 4.051, 12.584], [4.364, 3.748, 6.583], [8.61, 5.256, 10.359], [1.802, 2.937, 13.732], [2.082, 4.79, 7.233], [4.171, 7.804, 8.191], [0.012, 1.104, 6.905], [4.651, 3.974, 10.583], [4.382, 6.175, 7.911], [0.307, 8.926, 5.913], [2.952, 1.602, 7.388], [9.898, 10.457, 13.923], [10.312, 9.146, 10.878], [6.459, 3.084, 13.113], [2.996, 2.221, 14.494], [5.263, 8.869, 7.555], [9.957, 2.958, 10.859], [10.269, 0.28, 11.089], [6.665, 4.502, 8.704], [0.747, 5.434, 15.176], [1.814, 2.918, 9.152], [0.81, 10.486, 6.017], [10.255, 8.898, 13.832], [8.231, 9.89, 6.15], [1.556, 5.522, 12.33], [5.969, 6.93, 14.184], [0.63, 2.097, 12.982], [1.373, 8.799, 10.545], [0.596, 0.721, 8.403], [6.936, 2.021, 12.028], [0.714, 5.32, 10.982], [3.448, 6.298, 5.542], [4.139, 8.991, 5.252], [4.61, 6.095, 14.564], [2.856, 9.349, 10.328], [6.965, 2.646, 10.541], [2.056, 1.378, 8.721], [9.635, 5.652, 15.636], [9.4, 8.468, 9.714], [3.609, 1.829, 11.896], [6.551, 6.824, 10.004], [5.962, 0.681, 11.97], [10.017, 4.469, 10.284], [3.643, 9.63, 11.727], [1.498, 8.148, 5.122], [10.365, 4.466, 8.71], [9.98, 1.685, 11.869], [6.758, 9.815, 5.492], [2.825, 8.132, 7.333], [5.847, 3.42, 9.644], [8.307, 6.558, 8.003], [2.994, 7.885, 5.725], [3.836, 8.205, 9.708], [2.851, 0.293, 9.609], [4.38, 0.501, 12.318], [8.932, 0.849, 6.542], [9.919, 8.432, 12.298], [9.318, 9.075, 5.224], [3.603, 5.219, 6.803], [0.397, 2.699, 6.794], [4.455, 2.186, 7.19], [5.073, 0.924, 6.352], [5.589, 7.43, 12.658], [2.632, 6.721, 12.307], [5.297, 2.321, 8.588], [10.45, 8.149, 7.332], [1.056, 3.74, 7.903], [0.501, 5.691, 13.534], [9.045, 8.014, 8.161], [8.076, 9.159, 7.583], [2.276, 5.897, 22.635], [5.863, 7.33, 18.547], [9.271, 5.896, 22.632], [9.283, 3.875, 16.897], [5.69, 9.994, 19.006], [4.017, 6.37, 18.631], [1.156, 3.785, 15.018], [7.43, 0.72, 18.605], [9.264, 3.087, 22.691], [2.27, 0.646, 22.641], [0.522, 1.938, 22.269], [0.526, 0.684, 20.686], [2.155, 3.478, 17.506], [9.278, 9.776, 21.172], [9.276, 0.648, 22.643], [0.521, 3.411, 20.883], [4.023, 7.186, 22.267], [0.835, 5.044, 17.033], [3.878, 2.407, 17.041], [5.773, 8.336, 22.694], [5.616, 3.678, 17.433], [5.769, 0.646, 22.628], [0.57, 6.331, 18.64], [7.531, 0.679, 20.685], [2.274, 4.524, 21.164], [5.792, 2.037, 18.622], [10.354, 10.455, 16.755], [7.55, 9.926, 17.053], [4.705, 1.415, 15.252], [5.664, 4.893, 19.075], [9.268, 4.522, 21.166], [7.509, 5.933, 20.685], [0.577, 0.739, 18.444], [4.027, 0.857, 18.517], [9.268, 7.367, 18.831], [5.766, 4.526, 21.168], [2.276, 3.088, 22.692], [9.34, 4.806, 18.887], [2.273, 8.338, 22.693], [7.776, 7.349, 16.789], [2.302, 7.292, 19.173], [5.806, 3.194, 15.529], [7.528, 8.657, 20.882], [9.304, 10.167, 19.045], [5.768, 5.894, 22.646], [0.796, 7.98, 17.4], [4.011, 0.677, 20.68], [0.344, 2.532, 17.427], [5.774, 9.768, 21.164], [5.766, 3.086, 22.692], [2.32, 4.733, 19.056], [4.024, 8.653, 20.875], [8.328, 2.104, 17.574], [4.018, 1.937, 22.261], [5.735, 8.737, 17.048], [4.02, 3.401, 20.867], [3.943, 5.024, 16.99], [7.522, 7.186, 22.269], [0.526, 8.657, 20.872], [0.528, 5.934, 20.68], [7.516, 3.406, 20.873], [9.394, 8.682, 17.217], [0.526, 7.19, 22.263], [2.275, 9.774, 21.166], [4.027, 5.93, 20.684], [7.583, 6.179, 18.527], [4.219, 10.49, 13.863], [2.28, 1.948, 18.853], [7.519, 1.94, 22.263], [9.278, 8.336, 22.695], [4.588, 10.494, 16.723], [8.468, 3.134, 15.131], [2.264, 9.946, 18.714], [2.191, 6.269, 15.277], [5.66, 8.264, 15.104], [2.286, 8.422, 18.011], [7.388, 4.682, 17.178], [8.593, 0.918, 15.264], [6.624, 0.822, 14.873], [1.367, 8.747, 14.071], [3.708, 3.304, 11.557], [8.462, 1.577, 12.47], [5.967, 7.125, 11.279], [6.994, 3.343, 14.513], [8.494, 6.759, 15.303], [3.598, 5.757, 15.634], [3.752, 7.976, 17.296], [7.378, 6.264, 14.351], [9.39, 8.19, 15.042], [3.287, 8.104, 13.787]]}, "run_times": ["melt and quench of 2 cells with the learned potential PET-MAD, 64 runs (162 atoms): 1,854 to 4,591 s each on 4 vCPUs (AMD EPYC, Intel Xeon).", "r²SCAN relaxation, 128 runs (162 atoms): 320 to 6,192 s each on 16 vCPUs (AMD EPYC, Intel Xeon).", "HSE06 single point, 4 runs (162 atoms): 455 to 1,738 s each on 16 vCPUs (AMD EPYC, Intel Xeon)."]}